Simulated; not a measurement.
{"formula": "CaYPt2", "space_group": "P4/mmm", "property": "Bader charges", "method": {"name": "r²SCAN, with Bader's analysis of the density", "program": "our DFT code", "known_error": "In our tests on over 100 crystals, our DFT code's and VASP's mean charges of an element differed by 0.01 e in the median, and by about 0.3 e at most, in perchlorates, where our DFT code's match a calculation with all the electrons."}, "notes": ["A Bader charge is not an oxidation state: in a salt it's usually smaller, and in an alloy it also counts how the atoms share the space.", "Our own script averages the atoms' charges, and gives any maximum of the density on a bond between two like atoms of a non-metal or metalloid to those atoms.", "Electrons between the atoms, as in an electride, count as an atom's unless the density has a maximum there.", "The values leave out spin–orbit coupling."], "caution": "The crystal's structure or ground state is in some doubt; see the notes after the results.", "structure": {"cell": {"a": 3.475, "c": 7.005}, "sites": [["Ca", "1a", 0, 0, 0], ["Y", "1b", 0, 0, 0.5], ["Pt", "2h", 0.5, 0.5, 0.2675]], "relaxed_in": "r²SCAN", "starting_structure": "a calculated one from the Alexandria database"}, "values": {"mean_charges_e": {"Ca": 1.38, "Y": 1.76, "Pt": -1.57}, "mean_basin_volumes_Å3": {"Ca": 13.1, "Y": 13.9, "Pt": 28.8}}, "ground_state": {"method": "r²SCAN", "program": "our DFT code", "energy_above_hull_meV_per_atom": 27, "magnetic_order": "none"}, "notes_on_the_results": {"notes": ["The remaining notes are on the crystal's structure and ground state.", "The crystal lies 27 meV per atom above another structure of this formula, one built by analogy with a form of LuYPt₂, in space group Pmn2_1."]}, "run_times": {"this_property": ["Our DFT code, r²SCAN single point with Bader charges (4 atoms, 2,560 k-points): 14 s on 4 vCPUs (AMD EPYC)."]}}